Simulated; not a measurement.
{"formula": "BN", "space_group": "P6_3/mmc", "property": "a dopant's or impurity's charge states, levels and formation energy", "of": {"defect": "Se on N's site"}, "series": ["Guests on N's site in BN (P6_3/mmc)", "Se on N's site in different crystals"], "results": {"r²SCAN+rVV10": {"method": {"name": "r²SCAN+rVV10 supercell at one k-point, searched from several starting structures in PBEsol, corrected for its size, and set against HSE06's band edges, with the energies of the states that are stable or nearly so from a larger supercell of 200 atoms", "program": "VASP 6.6.1 for the supercells and the alignment of the band edges, and our DFT code for the host's permittivities, gap in HSE06 and competing phases, with our own scripts for the search, the relaxations and the size correction", "known_error": "As it's run here, 16 levels of single donors were 0.12 eV from measured ones on average, or 39% of their mean depth. It gave no value for 4 more, which may be the harder ones. The tests of the method as it's run here weren't blind: the calculation, and our rules for which values count, were refined after results on those cases had been seen, though nothing was fitted to them. With earlier builds and no larger supercell, a blind test missed our pass mark on 20 donors, whose depths were 0.15 eV from measured ones on average (75% of the mean depth). Formation energies were checked only for 8 interstitial 3d metals in Si, and were 0.43 eV (16%) from measured ones on average, and mostly too low.", "formation_energies": "They are VASP's, all lowered by 0.13 eV, which is our DFT code's difference from it on single points at a charge of +1, each with its own elements. That is because VASP's PAW files here are lighter."}, "values": {"host_band_gap_in_HSE06_eV": 5.51, "stable_charges": [1, 0, -1], "transition_levels": [{"charges": "+1/0", "above_valence_band_eV": 3.77, "below_conduction_band_eV": 1.74}, {"charges": "0/-1", "above_valence_band_eV": 4.29, "below_conduction_band_eV": 1.22}], "formation_energy_with_fermi_level_at_valence_band_top_eV": {"+1": 1.27, "0": 5.04, "-1": 9.33}, "formation_energy_with_fermi_level_in_mid_gap_eV": 4.02, "growth_for_these_energies": {"favours_the_defect": "most", "chemical_potentials_from_elements_at_0_K_eV": {"Se": -0.03, "N": -2.37}, "in_equilibrium_with": ["solid BSe from our own calculations"]}, "unpaired_electrons": {"+1": 0, "0": 1, "-1": 0}, "capture_of_a_carrier": {"charge_before": 0, "captures": "hole", "zero_phonon_line_eV": 3.77, "relaxation_energy_eV": 0.61, "mean_phonon_energy_meV": 98, "huang_rhys_factor": 6.2, "classical_barrier_to_nonradiative_capture_eV": 4.09, "emission_peak_if_radiative_eV": 3.16, "emission_width_at_300_K_eV": 0.59}}, "bader_charges": {"method": "Bader's partition of r²SCAN+rVV10's density in our DFT code, on VASP's structures and spins, in units of e. They are usually much smaller than formal charges.", "by_the_cell's_charge": {"+1": {"guest": -1.06, "atom_that_it_replaces": -2.31, "nearest_neighbours": [{"element": "B", "count": 3, "mean_charge": 2.13, "in_the_perfect_crystal": 2.31}]}, "0": {"guest": -1.08, "atom_that_it_replaces": -2.31, "nearest_neighbours": [{"element": "B", "count": 3, "mean_charge": 1.97, "in_the_perfect_crystal": 2.31}]}, "−1": {"guest": -0.98, "atom_that_it_replaces": -2.31, "nearest_neighbours": [{"element": "B", "count": 4, "mean_charge": 1.84, "in_the_perfect_crystal": 2.31}]}}}, "second_code": {"method": "Our DFT code repeated the stable states in r²SCAN+rVV10 as single points on VASP's structures and spins, with its own PAW files and its own energies of the elements. It then searched each for a lower electronic state, with the spin free and the atoms held. The structures, the band edges, any change in a larger supercell and any hydrogen-like estimate are taken from the first calculation, so those aren't checked.", "levels_above_valence_band": {"(+1/0)": {"VASP_eV": 3.77, "dft_eV": 3.78, "difference_as_percent_of_the_gap": 0.1}, "(0/−1)": {"VASP_eV": 4.29, "dft_eV": 4.31, "difference_as_percent_of_the_gap": 0.3}}, "formation_energy_from_the_elements_in_mid_gap": {"VASP_eV": 6.49, "dft_eV": 6.36, "difference_as_percent": -2.0}, "search_by_charge": {"+1": "It found no state more than 0.05 eV lower.", "0": "It found no state more than 0.05 eV lower.", "−1": "It found no state more than 0.05 eV lower."}}, "g0w0": {"method": "Our DFT code ran G₀W₀ from r²SCAN, without spin–orbit coupling, on the host's own cell, with a k-mesh of 6×6×2, and on the defect's closed shells, with the supercell's 96 sites and one k-point. A closed shell's quasiparticle gives the level with the atoms held, and our own code corrects that for the cell's size, taking its charge as a point. VASP's energy of the relaxation that follows is added where an electron leaves, and subtracted where one arrives. A level that takes several electrons at once is the mean of its steps. These levels weren't converged in the cell's size or checked against measurements, and a d or f level can depend strongly on the functional from which G₀W₀ starts.", "host's_gap_eV": 6.34, "levels": {"(+1/0)": {"r²SCAN+rVV10's_level_as_percent_of_HSE06's_gap": 68, "G₀W₀'s_level_above_its_valence_band_eV": 4.23, "as_percent_of_its_gap": 67, "steps": [{"from_charge": 1, "to_charge": 0, "G₀W₀'s_level_with_the_atoms_held_eV": 4.74, "r²SCAN+rVV10's_relaxation_energy_eV": 0.48, "change_in_a_larger_supercell_eV": -0.02}]}, "(0/−1)": {"r²SCAN+rVV10's_level_as_percent_of_HSE06's_gap": 78, "G₀W₀'s_level_above_its_valence_band_eV": 4.64, "as_percent_of_its_gap": 73, "steps": [{"from_charge": -1, "to_charge": 0, "G₀W₀'s_level_with_the_atoms_held_eV": 3.8, "r²SCAN+rVV10's_relaxation_energy_eV": 0.88, "change_in_a_larger_supercell_eV": -0.04}]}}}}, "HSE06": {"method": {"name": "HSE06 supercell at one k-point, with the atoms relaxed from where r²SCAN+rVV10 left them after a search in PBEsol, and corrected for its size, with r²SCAN+rVV10's changes of energy in a larger supercell of 200 atoms", "program": "Our DFT code, after the semilocal runs in VASP 6.6.1, with our own scripts for the search, the relaxations and the size correction", "known_error": "As it's run here, 19 levels of single donors were 0.10 eV from measured ones on average, or 32% of their mean depth. It gave no value for 1 more, which may be the harder ones. The tests of the method as it's run here weren't blind: the calculation, and our rules for which values count, were refined after results on those cases had been seen, though nothing was fitted to them. With an earlier build of VASP, no larger supercell and the atoms held, a blind test missed our pass mark on 20 donors, whose depths were 0.13 eV from measured ones on average (59% of the mean depth)."}, "values": {"host_band_gap_eV": 5.51, "stable_charges": [1, 0, -1], "transition_levels": [{"charges": "+1/0", "above_valence_band_eV": 3.89, "below_conduction_band_eV": 1.63}, {"charges": "0/-1", "above_valence_band_eV": 4.34, "below_conduction_band_eV": 1.17}], "capture_of_a_carrier": {"charge_before": 0, "captures": "hole", "zero_phonon_line_eV": 3.89, "relaxation_energy_eV": 0.61, "mean_phonon_energy_meV": 95, "huang_rhys_factor": 6.4, "classical_barrier_to_nonradiative_capture_eV": 4.45, "emission_peak_if_radiative_eV": 3.28, "emission_width_at_300_K_eV": 0.58}}}, "DD-RSH-CAM": {"method": {"name": "DD-RSH-CAM supercell at one k-point, with the atoms relaxed from where r²SCAN+rVV10 left them after a search in PBEsol, and corrected for its size, with r²SCAN+rVV10's changes of energy in a larger supercell of 200 atoms", "program": "Our DFT code, after the semilocal runs in VASP 6.6.1, with our own scripts for the search, the relaxations and the size correction", "known_error": "As it's run here, 20 levels of single donors were 0.15 eV from measured ones on average, or 50% of their mean depth, and mostly too deep. The tests of the method as it's run here weren't blind: the calculation, and our rules for which values count, were refined after results on those cases had been seen, though nothing was fitted to them. With an earlier build of VASP, no larger supercell and the atoms held, a blind test missed our pass mark on 17 donors, whose depths were 0.19 eV from measured ones on average (79% of the mean depth)."}, "values": {"host_band_gap_eV": 6.73, "stable_charges": [1, 0, -1], "transition_levels": [{"charges": "+1/0", "above_valence_band_eV": 4.73, "below_conduction_band_eV": 2.0}, {"charges": "0/-1", "above_valence_band_eV": 5.2, "below_conduction_band_eV": 1.53}], "capture_of_a_carrier": {"charge_before": 0, "captures": "hole", "zero_phonon_line_eV": 4.73, "relaxation_energy_eV": 0.65, "mean_phonon_energy_meV": 97, "huang_rhys_factor": 6.7, "classical_barrier_to_nonradiative_capture_eV": 6.38, "emission_peak_if_radiative_eV": 4.08, "emission_width_at_300_K_eV": 0.61}}}}, "agreement": "The functionals r²SCAN+rVV10, HSE06 and DD-RSH-CAM agree that this defect can turn positive (a donor level) or negative (an acceptor level), and that it is stable at a charge of +1, 0 and −1. A level counts here however deep it is, and needn't dope the crystal. Of the levels that can be compared, (+1/0) differs most: r²SCAN+rVV10, HSE06 and DD-RSH-CAM put it 68%, 71% and 70% of the way up their gaps, and differ by 3% of the gap. These results aren't independent: the hybrids start from r²SCAN+rVV10's structures and spins, or from each other's, and try no other charge, and r²SCAN+rVV10 takes HSE06's band edges.", "formation_energy_from_the_elements_in_mid_gap": {"about": "The guest comes from its element at 0 K, and any atom that it replaces returns to its own, so no compound limits their chemical potentials. The Fermi level is in the middle of HSE06's gap, and each method has its own lowest charge there. The elements have r²SCAN's structures and magnetic orders in each method, but for weak moments and moves worth under 0.05 eV, and any change that r²SCAN found in a larger supercell is added in each. Unless it's noted otherwise, the r²SCAN and rev-vdW-DF2 values are VASP's, shifted by our DFT code's difference from it on single points in r²SCAN. The HSE06 value comes from the same code and supercells as its levels, with no dispersion forces. The rev-vdW-DF2 value comes from single points in VASP on r²SCAN's structures and spins, at each charge within 0.5 eV of the lowest in r²SCAN. HSE06's and rev-vdW-DF2's formation energies haven't been checked against measurements.", "r²SCAN+rVV10": {"program": "VASP, shifted towards our DFT code", "charge": 1, "energy_eV": 6.36}, "HSE06": {"program": "our DFT code", "charge": 1, "energy_eV": 6.34, "by_charge_with_fermi_level_at_valence_band_top_eV": {"+1": 3.58, "0": 7.47, "−1": 11.81}}, "rev-vdW-DF2": {"program": "VASP, shifted towards our DFT code", "charge": 1, "energy_eV": 6.36}, "agreement": {"on_the_sign": "they agree", "spread_eV": 0.02, "spread_as_percent_of_the_mean_size": 0}}, "explaining_quantities": {"about": "These are for the first supercell, and the charges that came out stable, except those whose energy is only an estimate. Each functional relaxes from the last one's structure, and stops once it's predicted to gain under 8 meV more (16 in r²SCAN, after its first step), so distances may be a few hundredths of an Å off its own minimum, or still the last one's. One k-point can split bonds that should be equal, by as much as 6% for a soft centre in a narrow gap, and so a splitting of that size doesn't show a real distortion. A guest's move off its site may be false too. Orbitals are Kohn–Sham ones at the supercell's one k-point, which misses the band edges, and count from that functional's own valence-band top with no correction for the cell's charge, so they aren't transition levels. The nearest atoms needn't all be bonded.", "host_band_edges_on_r²SCAN+rVV10's_structure_with_the_mean_potentials_aligned": {"r²SCAN+rVV10": {"valence_band_top_eV": 0.0, "conduction_band_bottom_eV": 4.76}, "HSE06": {"valence_band_top_eV": -0.55, "conduction_band_bottom_eV": 4.96}}, "host_static_permittivity_in_r²SCAN_principal_values": [3.2, 6.3, 6.3], "r²SCAN+rVV10": {"moments_and_shares": "within VASP's atomic spheres", "nearest_atoms_of_the_replaced_atom_Å": {"B": [1.44, 1.44, 1.44]}, "by_charge": {"+1": {"nearest_atoms_Å": {"B": [1.92, 1.93, 1.93]}, "guest_off_its_site_Å": 1.0, "largest_move_of_a_host_atom_Å": 0.45, "the_cell's_moment_μB": 0, "highest_filled_orbital": {"eV": -0.12, "percent_on_the_guest": 0}, "lowest_empty_orbital": {"eV": 3.88, "percent_on_the_guest": 12}}, "0": {"nearest_atoms_Å": {"B": [1.95, 1.97, 1.97]}, "guest_off_its_site_Å": 1.16, "largest_move_of_a_host_atom_Å": 0.44, "the_cell's_moment_μB": 1, "moment_on_the_guest_μB": 0.06, "highest_filled_orbital": {"eV": 3.19, "percent_on_the_guest": 17}, "lowest_empty_orbital": {"eV": 3.98, "percent_on_the_guest": 14}}, "-1": {"nearest_atoms_Å": {"B": [2.02, 2.03, 2.04, 2.32]}, "guest_off_its_site_Å": 1.3, "largest_move_of_a_host_atom_Å": 0.49, "the_cell's_moment_μB": 0, "highest_filled_orbital": {"eV": 2.78, "percent_on_the_guest": 21}, "lowest_empty_orbital": {"eV": 5.11, "percent_on_the_guest": 1}}}}, "HSE06": {"moments_and_shares": "Hirshfeld's and Voronoi's, in our DFT code", "nearest_atoms_of_the_replaced_atom_Å": {"B": [1.44, 1.44, 1.44]}, "by_charge": {"+1": {"nearest_atoms_Å": {"B": [1.9, 1.92, 1.92]}, "guest_off_its_site_Å": 0.97, "largest_move_of_a_host_atom_Å": 0.36, "the_cell's_moment_μB": 0, "highest_filled_orbital": {"eV": -0.12, "percent_on_the_guest": 0}, "lowest_empty_orbital": {"eV": 4.66, "percent_on_the_guest": 7}}, "0": {"nearest_atoms_Å": {"B": [1.94, 1.95, 1.95]}, "guest_off_its_site_Å": 1.14, "largest_move_of_a_host_atom_Å": 0.38, "the_cell's_moment_μB": 1, "moment_on_the_guest_μB": 0.13, "highest_filled_orbital": {"eV": 3.68, "percent_on_the_guest": 10}, "lowest_empty_orbital": {"eV": 4.75, "percent_on_the_guest": 8}}, "-1": {"nearest_atoms_Å": {"B": [2.0, 2.0, 2.01, 2.25]}, "guest_off_its_site_Å": 1.28, "largest_move_of_a_host_atom_Å": 0.43, "the_cell's_moment_μB": 0, "highest_filled_orbital": {"eV": 3.13, "percent_on_the_guest": 12}, "lowest_empty_orbital": {"eV": 5.87, "percent_on_the_guest": 1}}}}, "DD-RSH-CAM": {"moments_and_shares": "Hirshfeld's and Voronoi's, in our DFT code", "nearest_atoms_of_the_replaced_atom_Å": {"B": [1.44, 1.44, 1.44]}, "by_charge": {"+1": {"nearest_atoms_Å": {"B": [1.91, 1.92, 1.92]}, "guest_off_its_site_Å": 0.95, "largest_move_of_a_host_atom_Å": 0.35, "the_cell's_moment_μB": 0, "highest_filled_orbital": {"eV": -0.13, "percent_on_the_guest": 0}, "lowest_empty_orbital": {"eV": 5.9, "percent_on_the_guest": 7}}, "0": {"nearest_atoms_Å": {"B": [1.94, 1.94, 1.95]}, "guest_off_its_site_Å": 1.1, "largest_move_of_a_host_atom_Å": 0.35, "the_cell's_moment_μB": 1, "moment_on_the_guest_μB": 0.13, "highest_filled_orbital": {"eV": 4.08, "percent_on_the_guest": 10}, "lowest_empty_orbital": {"eV": 5.96, "percent_on_the_guest": 8}}, "-1": {"nearest_atoms_Å": {"B": [1.99, 2.0, 2.0, 2.23]}, "guest_off_its_site_Å": 1.26, "largest_move_of_a_host_atom_Å": 0.39, "the_cell's_moment_μB": 0, "highest_filled_orbital": {"eV": 3.6, "percent_on_the_guest": 11}, "lowest_empty_orbital": {"eV": 7.09, "percent_on_the_guest": 2}}}}}, "structure": {"host": {"relaxed_in": "r²SCAN+rVV10", "relaxed_by": "our DFT code", "cell": {"a": 2.501, "c": 6.529}, "sites": [["B", "2c", "1/3", "2/3", 0.25], ["N", "2d", "1/3", "2/3", 0.75]], "starting_structure": "a measured one from the Crystallography Open Database"}, "defect_in_r²SCAN+rVV10": {"supercell_vectors_Å": [[3.751, -6.497, 6.529], [-7.502, 0.0, 6.529], [-5.001, -8.662, 0.0]], "the_16_nearest_atoms_from_the_guest_by_charge_Å": {"+1": [["B", 0.0, 1.66, -0.96], ["B", 1.44, -0.82, -0.98], ["B", -1.43, -0.81, -1.0], ["B", 0.0, 0.01, 2.71], ["N", -1.28, 2.22, -1.12], ["N", 1.27, 2.21, -1.16], ["N", 2.56, 0.01, -1.14], ["N", -1.26, -2.19, -1.22], ["N", -2.55, 0.02, -1.17], ["N", 1.29, -2.2, -1.18], ["N", 1.26, -0.72, 2.64], ["N", -1.25, -0.72, 2.64], ["N", 0.0, 1.46, 2.64], ["B", -2.53, 1.47, -1.09], ["B", 0.01, -2.9, -1.16], ["B", 2.53, 1.46, -1.11]], "0": [["B", 0.01, 1.56, -1.18], ["B", -1.33, -0.77, -1.22], ["B", 1.37, -0.78, -1.19], ["B", 0.01, 0.0, 2.54], ["N", -1.27, 2.19, -1.3], ["N", -2.52, 0.01, -1.34], ["N", 2.55, 0.01, -1.3], ["N", 1.28, 2.19, -1.34], ["N", 1.28, -2.2, -1.33], ["N", -1.25, -2.19, -1.38], ["N", 0.01, 1.46, 2.55], ["N", 1.27, -0.73, 2.54], ["N", -1.26, -0.73, 2.55], ["B", -2.51, 1.45, -1.26], ["B", 2.53, 1.45, -1.27], ["B", 0.01, -2.9, -1.31]], "-1": [["B", 1.24, -0.71, -1.43], ["B", 0.01, 1.42, -1.45], ["B", -1.21, -0.69, -1.49], ["B", 0.01, 0.0, 2.32], ["N", 1.29, -0.73, 2.43], ["N", -1.26, -0.73, 2.45], ["N", 0.01, 1.48, 2.45], ["N", 2.52, 0.02, -1.49], ["N", -1.26, 2.17, -1.51], ["N", 1.26, -2.17, -1.52], ["N", -2.49, 0.02, -1.56], ["N", 1.27, 2.17, -1.54], ["N", -1.23, -2.16, -1.58], ["B", -2.5, 1.46, -1.46], ["B", 2.52, 1.46, -1.45], ["B", 0.01, -2.89, -1.5]]}}}, "notes": {"on all the methods": ["Charges from +1 to −1 were calculated, in a supercell of 96 atoms whose images lie 9.9 Å apart. There, at one mean-value k-point, away from Γ, VASP relaxed 22 defect structures with PBEsol, and then, with r²SCAN+rVV10, the best at each charge that the defect held. A relaxation stops, often at its first step in the second functional, once it is predicted to gain under 4 meV more in the first or 8 meV in the second (16 after its first step), and that gain is counted. One that runs out of steps may have up to 50 meV left. The size correction (after Kumagai and Oba) uses a static permittivity of 3.2 to 6.3 by axis. Of the structures in PBEsol, 12 began from random distortions, at charges of +1, 0 and −1. Where PBEsol left other forms near the best there, the lowest few were relaxed in r²SCAN+rVV10 too. Last, two in PBEsol began from the best structure of a nearby charge. That stage found no clearly lower state that is counted.", "Each layer's mean position in its plane was held, since in a supercell one defect can make whole layers slide, as it couldn't in a large crystal.", "Only the nearest neighbours are listed, so longer bonds may be left out.", "Every value leaves out spin–orbit coupling, which in r²SCAN+rVV10 hardly changes the host's gap.", "The host was relaxed with its symmetry kept. On a coarser k-mesh that both codes took, VASP's gap with the supercell's PAW files differs from our DFT code's in HSE06 by −0.008 eV (−0.1%), and in DD-RSH-CAM by −0.008 eV (−0.1%).", "DD-RSH-CAM's share of exact exchange comes from the electronic permittivity in r²SCAN, and wasn't made self-consistent. Fitted to the screening in the random-phase approximation on r²SCAN's bands, its inverse range is 1.42 Å⁻¹.", "The search can still miss a lower structure. In 91 settled defects of a random sample, twelve further random starting structures at each charge that they held lowered the least energy at some Fermi level by over 0.1 eV in 11, in r²SCAN's first supercell. The median of those falls was 0.4 eV (17% of the gap), and the largest 1.9 eV. Counting unstable charges too, 27 of 424 states fell by over 0.1 eV. This record's values include no such further random structures.", "To scale any error here, 0.1 eV is 1.8% of this crystal's gap in HSE06. The tests and other runs of ours that the methods' notes cite mostly used earlier builds of the programs."], "on r²SCAN+rVV10": ["Aligned by the mean electrostatic potential, HSE06's valence-band top lies 0.55 eV below r²SCAN+rVV10's, and its conduction-band bottom 0.21 eV above r²SCAN+rVV10's, whose gap is 4.76 eV with the supercell's settings. Unless it is said below, a deep level stays put while those edges move, so its depth changes by that edge's shift.", "With r²SCAN+rVV10, VASP also relaxed the states that are stable or nearly so in a larger supercell, of 200 atoms whose images lie 12.5 Å apart, and corrected them likewise. That changed their energies by −0.07 eV at +1, −0.09 eV at 0 and −0.13 eV at −1. The results include those changes, while the structures and the relaxation that follows a capture are the first cell's. Any other charge takes the change of the nearest one that was repeated. Counting from the valence-band top, the first cell alone gave (+1/0) at 3.79 eV; (0/−1) at 4.33 eV.", "At a charge of +1, it has 3 B at 1.92 Å, where N had 3 B at 1.44 Å, and lies 1.0 Å off the site. At a charge of 0, with one unpaired electron and 56% of the atoms' spin on three B and one Se, it has 3 B at 1.96 Å, where N had 3 B at 1.44 Å, and lies 1.2 Å off the site. At a charge of −1, it has 4 B at 2.02 to 2.32 Å, where N had 3 B at 1.44 Å, and lies 1.3 Å off the site.", "At a charge of 0 the defect can capture a hole from the valence-band top, which frees 3.77 eV. The atoms then move, by 1.6 amu^½ Å in mass-weighted distance, and give 0.61 eV to phonons, so the emission peaks at 3.16 eV. Of that relaxation, 0.14 eV is the correction for the cell's size, mostly for the ions' polarisation beyond it. The motion and its forces are only those within the cell. By the forces that set off that motion, the phonons' mean energy is 98 meV, and so the Huang–Rhys factor is 6.2. That makes the band 0.58 eV wide at half its height in the cold, and 0.59 eV at 300 K. The two states' parabolas cross 4.1 eV up, which is the classical barrier to capture without light. Any error in HSE06's gap passes into these energies. Stiff modes rule the phonons' mean energy, so the Huang–Rhys factor is a lower bound. In our tests of an earlier version of this method in GaN, emission peaks were 0.15 to 0.9 eV too low, or 4 to 26% of its gap.", "N₂ is taken as no richer than at 1000 K and 1 bar, and all else is at 0 K.", "The supercell's shape and volume were held, and the strain around this Se reaches its images, so the formation energies may be too high or too low.", "HSE06 often makes so wide a gap too narrow, by a few tenths of an eV or, in the widest, by over 2 eV, so levels may lie further from one edge or both than is given, and one just inside the true gap may be missed. The edges' error also passes into the formation energies of charged states, and of those with a shallow or localised carrier.", "The chemical potentials rest on energies at 0 K in r²SCAN+rVV10, by our DFT code, of the elements, the host and any competing phases, each relaxed within its symmetry and searched for lower magnetic states in small cells. Those phases were picked from lists of known and predicted crystals by earlier calculations and learned potentials' estimates, so one may have been missed. Unmeasured cells that seem to be only the host with a little of the guest weren't counted.", "The formation energy depends only on the difference between the two chemical potentials, and other pairs may give the same.", "The potentials depend on a compound of which our lists have no measured structure. If it isn't really so stable, the defect would usually cost less."], "on HSE06": ["Our DFT code then relaxed the perfect cell and three of the defect's structures in HSE06, on the same lattice but without dispersion forces. The perfect cell's atoms hardly moved. The valence-band top is the perfect cell's highest level, moved by HSE06's step from its k-point to the true top, and the gap of 5.5 eV is HSE06's by our DFT code.", "At each structure's end our DFT code searched for a lower electronic state, with the net spin free. The atoms were held in that search, so it can miss a state that is lower only once they have moved. For the states that count it found none more than 0.03 eV lower.", "With r²SCAN+rVV10, VASP also relaxed the states that are stable or nearly so in a larger supercell, of 200 atoms whose images lie 12.5 Å apart, and corrected them likewise. That changed their energies by −0.07 eV at +1, −0.09 eV at 0 and −0.13 eV at −1. HSE06 wasn't run in that cell, and its energies at those charges are given the same changes. Any other charge takes the change of the nearest one that was repeated.", "As the Fermi level rises through the gap, the defect's charge goes from +1 to 0, then −1. (+1/0) lies 3.89 eV above the valence-band top and 1.63 eV below the conduction-band bottom. (0/−1) lies 4.34 eV above the valence-band top and 1.17 eV below the conduction-band bottom.", "Counting from the valence-band top, the study from r²SCAN+rVV10's energies, in the same gap, has (+1/0) at 3.77 eV; (0/−1) at 4.29 eV.", "At a charge of +1, it has 3 B at 1.91 Å, where N had 3 B at 1.44 Å, and lies 1.0 Å off the site. At a charge of 0, with one unpaired electron and 52% of the atoms' spin on three B and one Se, it has 3 B at 1.95 Å, where N had 3 B at 1.44 Å, and lies 1.1 Å off the site. At a charge of −1, it has 4 B at 2.00 to 2.25 Å, where N had 3 B at 1.44 Å, and lies 1.3 Å off the site.", "The defect's own relaxation in HSE06 gained 0.03 eV at +1, 0.04 eV at 0 and 0.04 eV at −1.", "At a charge of 0 the defect can capture a hole from the valence-band top, which frees 3.89 eV. The atoms then move, by 1.6 amu^½ Å in mass-weighted distance, and give 0.61 eV to phonons, so the emission peaks at 3.28 eV. Of that relaxation, 0.13 eV is the correction for the cell's size, mostly for the ions' polarisation beyond it. The motion and its forces are only those within the cell. By the forces that set off that motion, the phonons' mean energy is 95 meV, and so the Huang–Rhys factor is 6.4. That makes the band 0.57 eV wide at half its height in the cold, and 0.58 eV at 300 K. The two states' parabolas cross 4.4 eV up, which is the classical barrier to capture without light. Any error in HSE06's gap passes into these energies. Stiff modes rule the phonons' mean energy, so the Huang–Rhys factor is a lower bound. This hybrid's light, as it's calculated here, wasn't checked against measurement.", "HSE06 often makes so wide a gap too narrow, by a few tenths of an eV or, in the widest, by over 2 eV, so levels may lie further from one edge or both than is given, and one just inside the true gap may be missed."], "on DD-RSH-CAM": ["Our DFT code then relaxed the perfect cell and three of the defect's structures in DD-RSH-CAM, on the same lattice but without dispersion forces. The perfect cell's atoms hardly moved. The valence-band top is the perfect cell's highest level, moved by DD-RSH-CAM's step from its k-point to the true top, and the gap of 6.7 eV is DD-RSH-CAM's by our DFT code. DD-RSH-CAM's share of exact exchange falls from 100% at short range to 26% at long range, which is the inverse of the crystal's electronic permittivity, and is half way between at 0.3 Å.", "At each structure's end our DFT code searched for a lower electronic state, with the net spin free. The atoms were held in that search, so it can miss a state that is lower only once they have moved. For the states that count it found none more than 0.03 eV lower.", "With r²SCAN+rVV10, VASP also relaxed the states that are stable or nearly so in a larger supercell, of 200 atoms whose images lie 12.5 Å apart, and corrected them likewise. That changed their energies by −0.07 eV at +1, −0.09 eV at 0 and −0.13 eV at −1. DD-RSH-CAM wasn't run in that cell, and its energies at those charges are given the same changes. Any other charge takes the change of the nearest one that was repeated.", "As the Fermi level rises through the gap, the defect's charge goes from +1 to 0, then −1. (+1/0) lies 4.73 eV above the valence-band top and 2.00 eV below the conduction-band bottom. (0/−1) lies 5.20 eV above the valence-band top and 1.53 eV below the conduction-band bottom.", "Counting from the valence-band top, the study from r²SCAN+rVV10's energies, in HSE06's gap of 5.5 eV, has (+1/0) at 3.77 eV; (0/−1) at 4.29 eV. That puts (+1/0) 1.74 eV and (0/−1) 1.22 eV below HSE06's conduction-band bottom.", "At a charge of +1, it has 3 B at 1.92 Å, where N had 3 B at 1.44 Å, and lies 0.9 Å off the site. At a charge of 0, with one unpaired electron and 51% of the atoms' spin on three B and one Se, it has 3 B at 1.94 Å, where N had 3 B at 1.44 Å, and lies 1.1 Å off the site. At a charge of −1, it has 4 B at 1.99 to 2.23 Å, where N had 3 B at 1.44 Å, and lies 1.3 Å off the site.", "The defect's own relaxation in DD-RSH-CAM gained 0.07 eV at +1, 0.07 eV at 0 and 0.09 eV at −1.", "At a charge of 0 the defect can capture a hole from the valence-band top, which frees 4.73 eV. The atoms then move, by 1.6 amu^½ Å in mass-weighted distance, and give 0.65 eV to phonons, so the emission peaks at 4.08 eV. Of that relaxation, 0.14 eV is the correction for the cell's size, mostly for the ions' polarisation beyond it. The motion and its forces are only those within the cell. By the forces that set off that motion, the phonons' mean energy is 97 meV, and so the Huang–Rhys factor is 6.7. That makes the band 0.59 eV wide at half its height in the cold, and 0.61 eV at 300 K. The two states' parabolas cross 6.4 eV up, which is the classical barrier to capture without light. Any error in DD-RSH-CAM's gap passes into these energies. Stiff modes rule the phonons' mean energy, so the Huang–Rhys factor is a lower bound. This hybrid's light, as it's calculated here, wasn't checked against measurement."]}, "run_times": ["HSE06 single point, with a search for lower states, in our DFT code (96 atoms): 127 s on 8 vCPUs (AMD EPYC).", "HSE06 relaxation, with a search for lower states, in our DFT code (96 atoms): 59 s on 8 vCPUs (AMD EPYC).", "HSE06 band edges of the host in our DFT code (4 atoms): 4 s on 16 vCPUs (AMD EPYC).", "HSE06 relaxation, with a search for lower states, in our DFT code, 3 runs (96 atoms): 13 to 23 s each on one H200.", "DD-RSH-CAM single point, with a search for lower states, in our DFT code (96 atoms): 214 s on 8 vCPUs (AMD EPYC).", "DD-RSH-CAM relaxation, with a search for lower states, in our DFT code (96 atoms): 92 s on 8 vCPUs (AMD EPYC).", "DD-RSH-CAM band edges of the host in our DFT code (4 atoms): 5 s on 16 vCPUs (AMD EPYC).", "DD-RSH-CAM relaxation, with a search for lower states, in our DFT code, 3 runs (96 atoms): 21 to 34 s each on one H200.", "HSE06 single point, with a search for lower states, in our DFT code (96 atoms): 8 s on one H200.", "DD-RSH-CAM single point, with a search for lower states, in our DFT code (96 atoms): 13 s on one H200.", "HSE06 single point of a reference in our DFT code, 2 runs (2 to 3 atoms): 8 to 26 s each on 8 vCPUs (AMD EPYC).", "r²SCAN+rVV10 single point, with a search for lower states, in our DFT code, 4 runs (96 atoms): 30 to 64 s each on 8 vCPUs (AMD EPYC).", "r²SCAN+rVV10 single point of a reference in our DFT code, 2 runs (2 to 3 atoms): 3 to 6 s each on 8 vCPUs (AMD EPYC, Intel Xeon).", "G₀W₀ of the host in our DFT code (4 atoms): 4 s on 32 vCPUs (AMD EPYC).", "G₀W₀ of a doped supercell in our DFT code, 2 runs (96 atoms): 42 s each on 16 vCPUs (Intel Xeon)."]}